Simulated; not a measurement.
{"material": "amorphous Nb₂O₅ on monolayer WS₂", "family": "amorphous insulators on monolayer channels", "design": {"channel": "WS2", "host": "Nb", "guest": null, "share": 0.4, "nitrogen": 0}, "what": "one periodic stack of amorphous Nb₂O₅ and monolayer WS₂, with two interfaces", "formula": "Nb32W12H8O84S24", "method": "A stack is periodic, with one perfect trigonal prismatic sheet of 12 formula units between the two faces of a film of the insulator. The film was melted and quenched alone by the learned potential PET-MAD, with every mass set to 25 u, and four hydrogens on each face, which extra anions balance (two H₂O in an oxide). Restraints kept it within 21 Å, the anions apart, and each hydrogen on an anion near its face. That potential, with D3's dispersion, laid the sheet on the film and set the stack's height. Then r²SCAN+rVV10 relaxed its atoms for up to about eight steps at Γ, and r²SCAN at one other k-point lined up the sheet and the film's middle by the potentials at their atoms. The insulator's edges are medians over 6 cells of the glass alone, which PET-MAD quenched and r²SCAN relaxed. They are from PBE0 with 1/ε∞ of exact exchange, in one snapshot of PET-MAD's zero-point and 300 K vibrations. The sheet is cut from the 2H crystal, as r²SCAN+rVV10 relaxes that. Its edges are the free sheet's in HSE06, each moved as spin–orbit coupling moves r²SCAN's. The code is our DFT code, but for the crystal, the spin–orbit shifts and the glass's ε∞, which are VASP's.", "check_against_measurements": {"summary": "This method failed its check, against 20 barriers for holes by photoemission on MoS₂ and WS₂ of one or more layers. A change of insulator was 1.31 eV off (root mean square), where 0.5 was allowed and predicting no change gives 1.28. The values were 1.0 eV off, and the worst, one each of TiO₂ and ZnO, 2.5 eV. Three changes of channel on silica were 0.95 eV off, against 0.57. Six conduction edges by internal photoemission were from 0.4 eV too low to 1.4 eV too high. These figures are from before hydrogen was tethered to the anions in the melt. The channel's gap, which the barrier for electrons subtracts, is unchecked, as are the density, the permittivity and the bonds.", "properties": {}}, "caveats": ["The barriers rest on the dipoles of the film's faces, which the potential and the assumed amount of hydrogen set, and the standard errors leave that out. The potential feels no long-range field, and nothing keeps a film unpolarised. So a stack's barriers are for the film's middle, between faces whose own can differ by 2 eV. An insulator that is grown on a sheet may meet it quite differently, and its screening of the sheet's gap isn't included.", "A stack has a gap if r²SCAN gives it over 0.3 eV at its one k-point. The others are averaged in, and the mean is unsound if they are the majority.", "By our own rule, a cell is partly crystallised if its cations' strongest Bragg peak is over half a perfect crystal's. Glassy ones have 0.15 to 0.4 of it, and some lie between.", "The hybrid's gaps of these glasses can miss those of real films by about 2 eV either way. Silica's is 9.9 eV against a measured 8.9 (Afanas'ev and Stesmans, 2000).", "The quick quench leaves defects in some films, such as molecules of water, or silicon with under four anions."], "this_stack": {"electron_barrier_ev": 0.11, "hole_barrier_ev": 3.067, "r2scan_gap_at_one_k_point_ev": 1.431}, "mean_of_all_stacks": {"electron_barrier_ev": -0.037, "hole_barrier_ev": 3.216, "percent_with_a_gap": 100.0}, "partly_crystallised": false, "strongest_bragg_peak_of_the_cations": 0.237, "closest_pair_across_without_hydrogen": {"atoms": "S–O", "angstrom": 2.84}, "hydrogens_on_no_anion": 0, "oxygens_with_two_or_more_hydrogens": 2, "quench_ps": 15.3, "structure_from_learned_potential": {"lattice_angstrom": [[10.97, 0.0, 0.0], [-5.485, 9.5, 0.0], [0.0, 0.0, 27.296]], "sites_fractional": [["W", 0.1572, 0.6692, 0.0561], ["S", 0.8227, 0.3347, 0.999], ["S", 0.823, 0.3365, 0.1134], ["W", 0.3229, 0.0018, 0.0556], ["S", 0.9901, 0.6694, 0.9993], ["S", 0.9896, 0.6692, 0.1129], ["W", 0.1564, 0.1688, 0.0557], ["S", 0.8229, 0.8365, 0.9989], ["S", 0.8227, 0.8353, 0.1129], ["W", 0.3223, 0.5013, 0.0563], ["S", 0.9891, 0.1686, 0.9987], ["S", 0.9902, 0.1691, 0.1133], ["W", 0.4899, 0.8357, 0.0561], ["S", 0.1567, 0.5024, 0.999], ["S", 0.1565, 0.5026, 0.1134], ["W", 0.4897, 0.3354, 0.0557], ["S", 0.1562, 0.0021, 0.9985], ["S", 0.1569, 0.003, 0.1129], ["W", 0.6562, 0.669, 0.0556], ["S", 0.3234, 0.336, 0.9986], ["S", 0.323, 0.335, 0.1128], ["W", 0.8228, 0.0028, 0.0562], ["S", 0.4882, 0.6677, 0.9994], ["S", 0.49, 0.6686, 0.1132], ["W", 0.6563, 0.169, 0.0565], ["S", 0.3239, 0.8351, 0.9986], ["S", 0.3234, 0.836, 0.1132], ["W", 0.8229, 0.502, 0.0557], ["S", 0.4906, 0.1689, 0.9987], ["S", 0.489, 0.1691, 0.1129], ["W", 0.9903, 0.8366, 0.056], ["S", 0.6564, 0.5024, 0.9984], ["S", 0.6572, 0.5035, 0.1122], ["W", 0.9897, 0.3357, 0.0562], ["S", 0.6564, 0.0034, 0.9996], ["S", 0.6561, 0.0025, 0.1137], ["Nb", 0.6013, 0.3428, 0.2445], ["O", 0.5047, 0.3615, 0.1985], ["O", 0.0692, 0.2245, 0.4117], ["O", 0.1734, 0.9105, 0.6897], ["O", 0.2145, 0.6734, 0.649], ["Nb", 0.1684, 0.042, 0.7401], ["O", 0.2808, 0.0157, 0.4661], ["O", 0.7038, 0.6114, 0.3482], ["Nb", 0.3324, 0.9735, 0.4021], ["Nb", 0.9282, 0.4161, 0.3682], ["O", 0.1445, 0.1511, 0.3206], ["O", 0.9912, 0.6072, 0.3448], ["Nb", 0.6731, 0.003, 0.3544], ["Nb", 0.6365, 0.7165, 0.5372], ["O", 0.4782, 0.9006, 0.4851], ["O", 0.2027, 0.694, 0.5255], ["O", 0.8878, 0.1988, 0.4988], ["O", 0.4559, 0.4635, 0.3821], ["O", 0.9574, 0.4869, 0.59], ["Nb", 0.8784, 0.5485, 0.7478], ["O", 0.4364, 0.1861, 0.3931], ["O", 0.9141, 0.2089, 0.7671], ["Nb", 0.1515, 0.5938, 0.585], ["Nb", 0.8452, 0.6141, 0.3116], ["O", 0.0432, 0.5613, 0.7319], ["O", 0.8763, 0.6878, 0.7124], ["O", 0.389, 0.2853, 0.4956], ["O", 0.9692, 0.4136, 0.4329], ["O", 0.4006, 0.1073, 0.6524], ["O", 0.9712, 0.9617, 0.7086], ["Nb", 0.0247, 0.9615, 0.3401], ["O", 0.7186, 0.8994, 0.5133], ["O", 0.2011, 0.9495, 0.3573], ["O", 0.6576, 0.2052, 0.6565], ["Nb", 0.547, 0.1116, 0.6019], ["O", 0.6121, 0.8343, 0.9148], ["O", 0.4383, 0.6544, 0.5259], ["O", 0.9891, 0.2268, 0.2541], ["O", 0.8839, 0.6025, 0.8146], ["O", 0.8342, 0.2144, 0.3495], ["O", 0.0745, 0.7712, 0.8893], ["O", 0.7457, 0.3999, 0.3443], ["Nb", 0.6547, 0.7924, 0.8592], ["O", 0.7977, 0.8028, 0.7942], ["O", 0.6342, 0.6669, 0.698], ["O", 0.7095, 0.9342, 0.7208], ["O", 0.9563, 0.8879, 0.401], ["Nb", 0.6971, 0.0601, 0.4915], ["O", 0.8103, 0.9597, 0.2245], ["Nb", 0.5518, 0.3623, 0.3704], ["O", 0.3009, 0.4689, 0.7548], ["O", 0.13, 0.1442, 0.7963], ["O", 0.1444, 0.3997, 0.8245], ["Nb", 0.5315, 0.2238, 0.7055], ["O", 0.4057, 0.4188, 0.5915], ["Nb", 0.6003, 0.3426, 0.496], ["O", 0.6499, 0.4233, 0.433], ["O", 0.8818, 0.0164, 0.3334], ["O", 0.2606, 0.7812, 0.4215], ["O", 0.8292, 0.7278, 0.5366], ["Nb", 0.907, 0.801, 0.4662], ["Nb", 0.2159, 0.1006, 0.5118], ["O", 0.727, 0.5431, 0.6223], ["O", 0.502, 0.3749, 0.6851], ["O", 0.3678, 0.1285, 0.7469], ["O", 0.4979, 0.3207, 0.3016], ["O", 0.5594, 0.519, 0.5142], ["O", 0.1875, 0.2061, 0.7111], ["Nb", 0.1229, 0.2912, 0.7601], ["O", 0.1638, 0.2518, 0.5159], ["O", 0.5307, 0.2343, 0.5617], ["O", 0.4836, 0.6326, 0.8372], ["Nb", 0.0619, 0.3115, 0.4642], ["O", 0.6271, 0.1913, 0.4772], ["O", 0.2508, 0.676, 0.8632], ["O", 0.4417, 0.6805, 0.425], ["O", 0.0793, 0.418, 0.3357], ["O", 0.7711, 0.4608, 0.5266], ["O", 0.794, 0.7474, 0.8828], ["O", 0.7813, 0.5226, 0.2513], ["O", 0.3788, 0.9138, 0.5994], ["O", 0.0185, 0.9989, 0.8673], ["O", 0.7135, 0.3829, 0.7347], ["O", 0.0286, 0.984, 0.4942], ["Nb", 0.7265, 0.065, 0.7662], ["O", 0.6533, 0.0143, 0.284], ["Nb", 0.8609, 0.5949, 0.5781], ["Nb", 0.8002, 0.8156, 0.7267], ["O", 0.6193, 0.8085, 0.3497], ["O", 0.6195, 0.1868, 0.2296], ["O", 0.6574, 0.0678, 0.5622], ["O", 0.2044, 0.4674, 0.5724], ["O", 0.3038, 0.6918, 0.7612], ["O", 0.7051, 0.7115, 0.4464], ["O", 0.6186, 0.704, 0.6028], ["O", 0.0941, 0.3802, 0.6992], ["O", 0.4984, 0.9897, 0.3691], ["O", 0.6832, 0.9633, 0.8253], ["Nb", 0.5774, 0.6619, 0.3944], ["Nb", 0.2218, 0.9176, 0.6246], ["Nb", 0.351, 0.4374, 0.5297], ["O", 0.5965, 0.115, 0.7511], ["O", 0.2353, 0.4866, 0.4748], ["O", 0.3747, 0.5623, 0.6656], ["Nb", 0.3358, 0.7244, 0.4738], ["O", 0.0558, 0.7571, 0.5974], ["O", 0.2138, 0.0447, 0.5764], ["Nb", 0.5219, 0.5334, 0.6504], ["Nb", 0.9538, 0.7863, 0.8417], ["Nb", 0.2274, 0.5672, 0.7043], ["O", 0.9821, 0.6979, 0.4615], ["O", 0.9534, 0.8103, 0.2949], ["O", 0.7186, 0.0208, 0.4236], ["O", 0.0817, 0.889, 0.792], ["Nb", 0.2973, 0.5827, 0.8164], ["Nb", 0.0128, 0.2218, 0.3164], ["H", 0.7006, 0.9828, 0.2602], ["H", 0.634, 0.1199, 0.2509], ["H", 0.7968, 0.9196, 0.1922], ["H", 0.8854, 0.0577, 0.2224], ["H", 0.1931, 0.7163, 0.874], ["H", 0.9854, 0.0306, 0.8944], ["H", 0.0485, 0.7446, 0.9233], ["H", 0.0712, 0.0758, 0.8403]]}, "structure_after_r2scan": {"lattice_angstrom": [[10.97, 0.0, 0.0], [-5.485, 9.5, 0.0], [0.0, 0.0, 27.296]], "sites_fractional": [["W", 0.1398, 0.678, 0.0535], ["S", 0.8053, 0.3441, 0.996], ["S", 0.8051, 0.3452, 0.1112], ["W", 0.3055, 0.0111, 0.0529], ["S", 0.9726, 0.6781, 0.9967], ["S", 0.9723, 0.6779, 0.1108], ["W", 0.1391, 0.1782, 0.0533], ["S", 0.8068, 0.8458, 0.9961], ["S", 0.805, 0.8442, 0.1105], ["W", 0.3049, 0.5105, 0.0538], ["S", 0.972, 0.1784, 0.9959], ["S", 0.9725, 0.1781, 0.1109], ["W", 0.4725, 0.8448, 0.0533], ["S", 0.1388, 0.5109, 0.996], ["S", 0.1387, 0.5113, 0.1112], ["W", 0.4723, 0.3448, 0.0532], ["S", 0.1384, 0.0118, 0.9954], ["S", 0.1397, 0.0119, 0.1108], ["W", 0.6386, 0.678, 0.0528], ["S", 0.3055, 0.3449, 0.9958], ["S", 0.3058, 0.344, 0.111], ["W", 0.8052, 0.0117, 0.0534], ["S", 0.47, 0.6762, 0.9962], ["S", 0.4726, 0.6779, 0.1108], ["W", 0.6387, 0.1781, 0.0537], ["S", 0.306, 0.8442, 0.9956], ["S", 0.3061, 0.8453, 0.1108], ["W", 0.8049, 0.511, 0.0532], ["S", 0.4727, 0.1781, 0.9957], ["S", 0.4712, 0.1773, 0.1105], ["W", 0.9729, 0.8456, 0.0535], ["S", 0.6386, 0.5112, 0.9954], ["S", 0.6393, 0.5125, 0.1101], ["W", 0.9721, 0.345, 0.0536], ["S", 0.6389, 0.0128, 0.9963], ["S", 0.6387, 0.0113, 0.1112], ["Nb", 0.5987, 0.3357, 0.2436], ["O", 0.5037, 0.3553, 0.1977], ["O", 0.0741, 0.2229, 0.4116], ["O", 0.1826, 0.9095, 0.691], ["O", 0.2185, 0.6743, 0.6485], ["Nb", 0.1752, 0.0439, 0.7412], ["O", 0.2864, 0.0116, 0.4662], ["O", 0.7048, 0.6029, 0.3489], ["Nb", 0.3369, 0.9674, 0.4015], ["Nb", 0.9272, 0.4099, 0.371], ["O", 0.1484, 0.1449, 0.3221], ["O", 0.9903, 0.6008, 0.3464], ["Nb", 0.6775, 0.996, 0.3546], ["Nb", 0.6398, 0.7123, 0.5376], ["O", 0.482, 0.895, 0.4882], ["O", 0.2066, 0.6881, 0.5274], ["O", 0.8938, 0.189, 0.5002], ["O", 0.4609, 0.4589, 0.3851], ["O", 0.9577, 0.4802, 0.5902], ["Nb", 0.8835, 0.5463, 0.7482], ["O", 0.4425, 0.1789, 0.3929], ["O", 0.9198, 0.2111, 0.7686], ["Nb", 0.1521, 0.5839, 0.5858], ["Nb", 0.8464, 0.607, 0.3116], ["O", 0.048, 0.5593, 0.7308], ["O", 0.8819, 0.6865, 0.7134], ["O", 0.3942, 0.2803, 0.4962], ["O", 0.9704, 0.4071, 0.4358], ["O", 0.4079, 0.102, 0.6531], ["O", 0.9809, 0.9614, 0.7079], ["Nb", 0.0278, 0.9559, 0.3409], ["O", 0.7194, 0.8905, 0.5115], ["O", 0.2055, 0.9426, 0.357], ["O", 0.6666, 0.2098, 0.6561], ["Nb", 0.5549, 0.1082, 0.6024], ["O", 0.6275, 0.841, 0.9148], ["O", 0.4399, 0.6478, 0.5282], ["O", 0.9934, 0.2272, 0.2595], ["O", 0.8946, 0.6013, 0.8149], ["O", 0.8383, 0.2102, 0.3525], ["O", 0.0835, 0.781, 0.8902], ["O", 0.7462, 0.3912, 0.3441], ["Nb", 0.6643, 0.7955, 0.8592], ["O", 0.8063, 0.8081, 0.7941], ["O", 0.6403, 0.6669, 0.699], ["O", 0.7208, 0.9375, 0.72], ["O", 0.9657, 0.8837, 0.4024], ["Nb", 0.7006, 0.0574, 0.4915], ["O", 0.8197, 0.9649, 0.2253], ["Nb", 0.5548, 0.3564, 0.37], ["O", 0.3069, 0.472, 0.7558], ["O", 0.1372, 0.1462, 0.798], ["O", 0.153, 0.4017, 0.8259], ["Nb", 0.5379, 0.2226, 0.705], ["O", 0.4136, 0.4182, 0.591], ["Nb", 0.6056, 0.3415, 0.4966], ["O", 0.6576, 0.4144, 0.4329], ["O", 0.8861, 0.0122, 0.336], ["O", 0.2668, 0.7757, 0.4223], ["O", 0.8317, 0.7237, 0.5378], ["Nb", 0.9151, 0.7983, 0.4676], ["Nb", 0.2236, 0.0936, 0.5132], ["O", 0.7326, 0.5439, 0.6236], ["O", 0.5061, 0.3733, 0.6842], ["O", 0.3736, 0.1289, 0.7471], ["O", 0.4994, 0.3186, 0.3022], ["O", 0.5631, 0.516, 0.5116], ["O", 0.1938, 0.2082, 0.7131], ["Nb", 0.1275, 0.292, 0.763], ["O", 0.1703, 0.2467, 0.5159], ["O", 0.5341, 0.2264, 0.5609], ["O", 0.4902, 0.6367, 0.8382], ["Nb", 0.0652, 0.3059, 0.4652], ["O", 0.6332, 0.1862, 0.4776], ["O", 0.2546, 0.6797, 0.8615], ["O", 0.4534, 0.6791, 0.4288], ["O", 0.0817, 0.4169, 0.3395], ["O", 0.7739, 0.4599, 0.5273], ["O", 0.7947, 0.7352, 0.8811], ["O", 0.7801, 0.5139, 0.252], ["O", 0.3913, 0.9098, 0.6015], ["O", 0.9994, 0.9957, 0.8675], ["O", 0.7166, 0.3819, 0.7358], ["O", 0.035, 0.9805, 0.4964], ["Nb", 0.7324, 0.0654, 0.7659], ["O", 0.6628, 0.0142, 0.2848], ["Nb", 0.8667, 0.5948, 0.5796], ["Nb", 0.8095, 0.818, 0.7267], ["O", 0.6242, 0.8018, 0.3498], ["O", 0.6109, 0.176, 0.229], ["O", 0.6646, 0.0647, 0.5627], ["O", 0.2049, 0.457, 0.5738], ["O", 0.3101, 0.6944, 0.7611], ["O", 0.7157, 0.7052, 0.4457], ["O", 0.6235, 0.7038, 0.6035], ["O", 0.1023, 0.3798, 0.7002], ["O", 0.5012, 0.9806, 0.3688], ["O", 0.6847, 0.9618, 0.8236], ["Nb", 0.5841, 0.6573, 0.3955], ["Nb", 0.2307, 0.9067, 0.6268], ["Nb", 0.3545, 0.4318, 0.5301], ["O", 0.6003, 0.1119, 0.7492], ["O", 0.2373, 0.4829, 0.4761], ["O", 0.3793, 0.5626, 0.6655], ["Nb", 0.3402, 0.7193, 0.4754], ["O", 0.0587, 0.7516, 0.5985], ["O", 0.2233, 0.0333, 0.5769], ["Nb", 0.528, 0.535, 0.6516], ["Nb", 0.958, 0.7833, 0.8422], ["Nb", 0.2322, 0.5672, 0.7053], ["O", 0.992, 0.6962, 0.4651], ["O", 0.953, 0.8039, 0.296], ["O", 0.7204, 0.0143, 0.4241], ["O", 0.0857, 0.891, 0.7926], ["Nb", 0.3055, 0.5859, 0.8169], ["Nb", 0.0211, 0.2217, 0.3212], ["H", 0.712, 0.9866, 0.2601], ["H", 0.6323, 0.1158, 0.251], ["H", 0.7995, 0.9321, 0.1919], ["H", 0.8942, 0.0633, 0.2243], ["H", 0.2015, 0.724, 0.8732], ["H", 0.0262, 0.0276, 0.9009], ["H", 0.0507, 0.7459, 0.9234], ["H", 0.0649, 0.0713, 0.843]]}, "definitions": "The barrier for holes is the channel's valence edge less the insulator's, and that for electrons is the insulator's conduction edge less the channel's. By our own rule, the glass's valence edge passes over one filled level for every 20 anions, which in oxides usually puts it 0.2 to 0.7 eV under the highest, and with nitrogen can put it further. Its conduction edge passes over up to as many empty levels that are spread over fewer than ten atoms.", "run_times": ["r²SCAN and HSE06 on the channel in our DFT code, 2 runs (3 to 12 atoms): 22 to 28 s each on 16 vCPUs (AMD EPYC, Intel Xeon).", "melt, quench and vibrations of the glass with PET-MAD, 6 runs (98 atoms): 1,696 to 1,790 s each on 4 vCPUs (Intel Xeon).", "r²SCAN relaxation of the glass in our DFT code, 6 runs (98 atoms): 217 to 749 s each on 16 vCPUs (AMD EPYC, Intel Xeon).", "levels of the glass in our DFT code, once with HSE06 and twice with dielectric-dependent PBE0, 6 runs (98 atoms): 242 to 459 s each on 16 vCPUs (AMD EPYC).", "melt and quench of the film with PET-MAD, 16 runs (124 atoms): 790 to 2,065 s each on 4 vCPUs (AMD EPYC, Intel Xeon).", "relaxation of the sheet on the film with PET-MAD and D3, 16 runs (160 atoms): 249 to 810 s each on 4 vCPUs (AMD EPYC, Intel Xeon).", "r²SCAN+rVV10 relaxation of the stack in our DFT code, 16 runs (160 atoms): 60 to 149 s each on 16 vCPUs (AMD EPYC, Intel Xeon)."]}